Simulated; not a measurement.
{"formula": "Fe5Ga2Si", "space_group": "I4/mmm", "property": "magnetocrystalline anisotropy and orbital moments", "method": {"name": "r²SCAN with spin–orbit coupling, in the projected form, by second variation, summed by tetrahedra, without the spins' canting", "program": "dft", "known_error": "On 20 ferromagnetic metals in our tests, given their measured structures and orders, it had the measured easy direction for 16 and the anisotropy constant within a factor of two for 10, but another order can reverse its sign. r²SCAN has no unique form for spins that can tilt. On 60 random magnets with small cells, in the DFT code but with smearing, older PAW data and coarser k-meshes, the spin–orbit part in its multicollinear form, which we trust less, differed from the projected form's by a median of 21%, and had the other sign for 6."}, "notes": ["These values belong to the calculated collinear order, which may well not be the real one, and another order would have others.", "Spin–orbit coupling is added to the collinear state by second variation. In r²SCAN the spin moments within atomic spheres are Fe1 ±2.60, Fe2 ±2.62, Si ±0.15 μB.", "The anisotropy is for 0 K, and includes the dipolar energy. We haven't tested the orbital moments against measurements.", "The remaining notes are on the crystal's structure and ground state.", "r²SCAN puts the magnetic metals Cr, Fe and Co too low in energy beside many of their compounds, so one that has been made can seem unstable, most of all where that element is among its competing phases.", "r²SCAN can give a metal moments that are too large, or that the real one lacks, and can choose the wrong order."], "caution": "The crystal's structure or ground state is in some doubt; see the notes after the results.", "structure": {"cell": {"a": 3.634, "c": 14.821}, "sites": [["Fe", "2a", 0, 0, 0], ["Fe", "8g", 0, 0.5, 0.1213], ["Ga", "4e", 0, 0, 0.2464], ["Si", "2b", 0, 0, 0.5]], "relaxed_in": "r²SCAN", "starting_structure": "a calculated one from the Alexandria database"}, "values": {"anisotropy_constant_MJ_per_m3": -1.13, "anisotropy_energy_meV_per_magnetic_atom": -0.14, "easy_plane_at_right_angles_to": "c", "direction_is_clear_of_the_k_point_error": true, "orbital_moments_μB": {"spins along c": {"Fe1": 0.052, "Fe2": 0.053, "Si": -0.003}, "spins along a": {"Fe1": 0.05, "Fe2": 0.056, "Si": -0.003}}}, "ground_state": {"method": "r²SCAN", "program": "dft", "energy_above_hull_meV_per_atom": 46, "magnetic_order": "antiferromagnetic"}, "notes_on_the_results": {"notes": ["In the calculated order, spins are parallel out to 3.63 Å, and opposed in all of the Fe2–Fe2 pairs at 3.81 Å and in none at 4.42 Å. An element's sites are numbered as they come in the structure. The real crystal's pattern can be another.", "The spins lie in the plane at right angles to c. Along c they cost 0.138 meV per magnetic atom more, so K = −1.13 MJ/m³, to within about 0.02 from the k-points and how they are summed.", "In meV per magnetic atom, the energy along a less that along c is made of −0.009 from spin–orbit coupling in second variation with smearing, +0.005 from removing the smearing and −0.134 from the dipolar fields between the atoms (without a sample's shape). Half the change in each element's spin–orbit energy is Fe +0.004, Ga −0.011, Si −0.001. That splits what two elements cause together equally between them, and would add up to the first part if second order were exact. The shares leave out what removing the smearing adds, so they are at best a rough guide to which element causes the anisotropy.", "Orbital moments are means over a site's atoms, projected on orthogonalised (Löwdin) atomic orbitals, in second variation, and positive where parallel to the atom's spin.", "The dipolar part is summed over the spin density of the run without spin–orbit coupling. It leaves out each atom's field on itself, taking an atom to be all the points that lie nearest to it.", "In its projected form, r²SCAN sees the spin density only along the direction that is being tested, so a tilt of the spins away from that direction has no exchange field. Symmetry lets the spins cant when they lie along some of these directions. The projected form leaves out the energy of that canting, which can exceed the whole anisotropy, and reverse its sign.", "The finest k-mesh has 1,600 points. The directions' energies are summed on it by tetrahedra, which have no smearing but converge more slowly with the k-mesh. The density, the spin and orbital moments and the elements' shares have a Gaussian smearing of 0.1 eV. The PAW data and the cutoff, of 561 eV, are the defaults of the DFT code.", "The remaining notes are on the crystal's structure and ground state.", "The crystal's relaxation moved far from the starting structure."]}, "run_times": {"this_property": ["r²SCAN single point (16 atoms, 200 k-points, spin-polarised): 15 s on 4 vCPUs (Intel Xeon).", "NumPy and SciPy, dipolar sum over the spin density: 5 s on 4 vCPUs (Intel Xeon).", "r²SCAN single point with force-theorem magnetic anisotropy, continued from the converged state (16 atoms, 200 k-points, 1,600-point k-mesh for the non-self-consistent bands, spin-polarised): 5.1 min on 4 vCPUs (Intel Xeon).", "Together these used 22 vCPU-minutes."]}}